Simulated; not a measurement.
{"material": "amorphous SiO₂/largely crystalline HfO₂ with an oxide layer of 50% Al and 50% Ho, at 10.9×10¹⁴ cations/cm²", "family": "thinner and thicker dipole layers between amorphous silica and largely crystalline hafnia", "design": {"dopant": "Al", "codopant": "Ho", "share": 50, "cations": 12}, "added_cations_1e14_per_cm2": {"Al": 5.44, "Ho": 5.44}, "method": "Learned potentials made this structure. NEP89 quenched the two films, and PET-MAD relaxed them, and then, with every mass set to 25 u, melted the middle of the stack at 5000 K, held it at 3200 K for 4.5 ps, cooled it to 1400 K in 9 ps and then to 100 K, and relaxed it. r²SCAN in our DFT code at 500 eV (PAW, Γ point, dipole correction) then relaxed it for up to 12 steps, towards 0.12 eV/Å. Atoms tagged 0 stayed where the potentials put them, and those tagged 2 moved as one body. The undoped stacks' and crystalline oxides' values were calculated beforehand in our DFT code, with the same PAW files. A threshold shift is the vacuum step of a blank, which is the same stack with a layer of HfO₂, less this stack's. The learned potential is poor for open 4f shells, so it melted Y in place of Ho, and only the DFT relaxation tells the two apart. There Ho is trivalent, with its 4f electrons held in the core, so their levels are left out of the gap. The blank's layer has as many cations as this one. What HSE06 adds to the blank is taken from a blank with eight. No cell was tested for whether bonds still join the silica to the hafnia.", "check_against_measurements": "At this dose the method failed its check. With La, Al and Y, mean shifts from the blank were 0.37 V off, where predicting no shift gives 0.29, though the three came out in the measured order. From the stack with no layer, which wasn't the check's zero, they were 0.20 V off. The measured values were interpolated or scaled from other doses, and the other elements and quantities are unchecked at this one. Measured with Al alone, in other stacks: +40 mV for each 10¹⁴/cm² (Suarez-Segovia et al., IEEE Electron Device Letters), and +0.12 V for 0.56 nm of its oxide (Zheng et al., IEEE Transactions on Electron Devices, 2022). No measured shift was compared for Ho.", "limits": "There is no silicon channel, gate metal or fixed charge, and the layer was put at the interface by hand. The potentials have no explicit long-range electrostatics. PET-MAD's energies favour large dipoles more than r²SCAN's do, so it probably exaggerates differences between layers. The slab's free faces can set its gap. The melt's height is fixed by an assumed volume for each oxide, which the added thickness mostly repeats.", "note": "This is one small glass. Its step scatters from glass to glass by 0.6 to 1.2 V, depending on the layer, so only the mean of many is a prediction. A state's shares are as our DFT code divides it among the atoms, and another division would give other shares.", "caution": "Some of these results are doubtful; see the notes after them.", "zero_of_the_shifts": "The blank only adds HfO₂ to HfO₂, which should shift nothing, yet its vacuum step lies 0.41 ± 0.05 V from that of the stack with no layer, for an unknown cause. So the zero of these shifts is unsure by about that much, and those from the blank were mostly more negative than the measured ones. This layer's mean shift is negative from the blank and positive from the stack with no layer, so the calculation doesn't show which way it moves a threshold.", "threshold_shift_of_all_cells_V": {"mean": -0.282, "standard_error": 0.087, "cells": 128, "mean_from_the_stack_with_no_layer": 0.128}, "r2SCAN": {"vacuum_step_hafnia_less_silica_eV": 0.347, "slab_gap_eV": 3.174, "highest_filled_state_shares": {"Si": 0.0, "O": 0.96, "Hf": 0.02, "Ho": 0.0, "Al": 0.02}, "lowest_empty_state_shares": {"Si": 0.46, "O": 0.53, "Hf": 0.0, "Ho": 0.01, "Al": 0.0}, "threshold_shift_V": -2.318, "largest_force_left_eV_per_angstrom": 0.118, "dopants": {"Al": {"effective_coordination_number": 4.2, "oxygen_bond_angstrom": 1.802, "share_of_its_oxygens_on_Si": 0.26, "share_of_its_oxygens_on_Hf": 0.65}, "Ho": {"effective_coordination_number": 4.84, "oxygen_bond_angstrom": 2.24, "share_of_its_oxygens_on_Si": 0.44, "share_of_its_oxygens_on_Hf": 0.48}}, "Si_O_Si_bridges": 40, "oxygens_on_one_Si": 15, "O_O_bonds": 0}, "structure_from_the_learned_potentials": {"cell_angstrom": [10.5, 10.5, 30.0], "elements": "Si O Si O O Si Si O Si O O O O Si O Si O O O O Si O Si O O Si Si Si O O O O Si O O Si O O O Si O O O Si O Si O O O O O O O Si Si O O O O O O O Si Si Si O Si O O Si O O O Hf O O O Hf Hf O Hf O O O O O O O O O O Hf O O O Hf O O O Hf O O O O O Hf O O O Hf O Hf O Hf Hf O Hf O O O O O Hf Hf O Hf Hf O O O Hf O Hf Hf O O Hf O O O Hf O Hf Hf Ho Al O Ho Al O O O Ho O Al Ho O O Al O O O O Al O O O O O Ho O Ho O Al", "tags": "000011000110111111111010000111101010110101001101010011001110000000001100122111212212122122211111112122112221221221221211122211112212211221222111111111111111111111111111111111", "positions_angstrom": [[4.75, 7.036, 8.779], [2.42, 5.132, 6.033], [0.911, 1.338, 6.298], [9.968, 1.146, 5.529], [9.572, 6.721, 12.446], [7.294, 5.638, 9.412], [4.015, 5.354, 6.41], [6.361, 6.863, 8.989], [9.177, 10.267, 5.962], [10.397, 7.719, 10.136], [4.34, 0.928, 11.961], [8.077, 5.046, 8.131], [3.15, 4.856, 15.688], [2.853, 10.462, 9.641], [6.569, 4.536, 10.374], [9.857, 6.361, 10.909], [2.676, 4.45, 10.604], [10.093, 4.055, 13.69], [4.188, 0.544, 9.053], [2.103, 9.086, 9.336], [1.628, 4.897, 9.472], [4.184, 5.686, 8.019], [4.68, 7.137, 11.91], [8.884, 2.545, 8.243], [4.571, 6.675, 5.622], [6.017, 2.934, 6.385], [1.333, 4.062, 6.626], [5.932, 1.201, 11.85], [4.348, 5.526, 12.412], [7.297, 5.014, 13.101], [6.258, 7.331, 12.13], [9.097, 10.41, 7.602], [9.594, 2.822, 12.766], [2.568, 8.235, 5.641], [1.929, 0.89, 10.527], [8.727, 3.839, 7.27], [0.435, 9.713, 12.007], [6.446, 1.18, 10.229], [7.56, 3.459, 6.181], [1.189, 0.665, 15.286], [10.188, 4.301, 6.633], [6.865, 0.241, 12.691], [1.618, 2.688, 5.792], [0.97, 7.788, 8.994], [1.826, 6.424, 8.942], [0.434, 0.574, 11.223], [4.386, 8.223, 7.718], [0.242, 1.882, 12.164], [6.209, 0.022, 7.637], [9.83, 0.695, 10.012], [0.701, 8.116, 7.459], [10.209, 9.089, 5.441], [0.188, 5.074, 10.287], [2.862, 4.786, 12.194], [6.171, 10.5, 6.007], [0.667, 1.459, 7.897], [8.348, 6.29, 10.404], [6.116, 2.813, 12.298], [4.237, 7.225, 10.294], [5.818, 1.536, 5.546], [7.659, 10.104, 5.431], [1.819, 3.884, 8.148], [4.148, 8.184, 6.096], [5.887, 1.155, 8.747], [1.2, 8.951, 6.155], [4.926, 4.071, 5.993], [9.696, 1.158, 8.488], [5.078, 9.391, 5.506], [8.637, 3.373, 11.544], [7.14, 3.967, 11.793], [1.77, 10.483, 6.167], [5.759, 2.565, 7.956], [6.838, 7.808, 20.928], [4.361, 2.533, 24.144], [0.361, 9.537, 22.556], [9.594, 7.938, 20.678], [1.716, 6.397, 19.008], [5.438, 9.529, 20.378], [7.027, 7.783, 23.041], [4.126, 9.333, 18.811], [4.363, 6.032, 24.143], [3.218, 0.784, 24.566], [1.637, 9.218, 18.835], [5.66, 7.782, 24.514], [4.229, 1.472, 17.386], [0.363, 6.035, 22.556], [5.611, 9.536, 22.558], [8.757, 7.969, 17.106], [0.408, 4.283, 24.511], [8.137, 2.533, 22.753], [8.139, 6.033, 22.751], [5.314, 8.035, 17.253], [9.24, 5.966, 19.232], [1.627, 7.878, 20.966], [4.518, 4.318, 19.566], [5.587, 2.683, 20.262], [9.505, 9.723, 18.788], [1.662, 0.723, 20.812], [8.467, 4.283, 24.564], [0.308, 6.167, 20.397], [5.608, 2.534, 22.557], [3.219, 7.784, 24.565], [9.563, 2.294, 18.951], [4.266, 7.552, 20.479], [0.358, 2.532, 22.553], [9.612, 2.532, 24.14], [3.216, 4.284, 24.568], [8.755, 2.956, 16.545], [5.658, 4.282, 24.513], [9.615, 9.532, 24.144], [6.818, 0.781, 20.899], [9.612, 6.032, 24.141], [0.411, 0.784, 24.513], [0.177, 2.866, 17.282], [1.776, 4.283, 23.04], [2.889, 9.534, 22.754], [8.288, 4.048, 14.879], [5.611, 6.033, 22.556], [6.851, 9.536, 18.907], [6.706, 4.287, 20.946], [1.668, 2.314, 18.655], [8.469, 0.785, 24.568], [4.363, 9.534, 24.143], [7.026, 0.783, 23.042], [1.822, 0.081, 16.677], [0.319, 9.519, 20.454], [8.24, 7.718, 19.141], [2.151, 0.421, 13.965], [2.886, 2.534, 22.755], [2.89, 6.032, 22.754], [2.988, 0.583, 18.582], [5.659, 0.785, 24.515], [1.775, 0.783, 23.039], [5.618, 6.046, 20.372], [1.062, 4.24, 20.822], [8.138, 9.534, 22.76], [1.778, 7.783, 23.04], [4.369, 0.997, 20.146], [8.469, 7.78, 24.567], [0.41, 7.785, 24.512], [7.025, 4.283, 23.04], [6.444, 6.755, 18.69], [8.22, 0.71, 19.415], [0.459, 2.316, 20.44], [0.368, 8.814, 16.933], [2.847, 7.837, 19.331], [3.646, 8.122, 12.628], [1.665, 8.451, 13.306], [7.062, 2.471, 16.919], [6.803, 0.954, 16.05], [3.047, 3.359, 12.997], [6.458, 3.725, 15.79], [4.707, 4.105, 14.525], [0.814, 4.637, 17.07], [8.0, 7.176, 15.747], [8.048, 10.456, 14.431], [1.105, 7.587, 15.23], [6.826, 2.236, 18.658], [4.989, 0.731, 15.976], [8.043, 8.12, 14.226], [0.892, 2.229, 15.534], [1.806, 5.812, 12.849], [3.723, 7.015, 17.771], [3.382, 1.568, 13.303], [4.891, 9.502, 16.019], [10.293, 10.282, 15.171], [4.462, 1.838, 14.659], [6.294, 6.913, 15.98], [9.573, 0.726, 20.885], [0.998, 5.424, 14.938], [9.008, 5.756, 15.41], [2.933, 4.949, 17.888], [8.586, 2.127, 13.846], [7.799, 6.96, 12.885]]}, "structure_after_r2SCAN": {"cell_angstrom": [10.5, 10.5, 30.0], "elements": "Si O Si O O Si Si O Si O O O O Si O Si O O O O Si O Si O O Si Si Si O O O O Si O O Si O O O Si O O O Si O Si O O O O O O O Si Si O O O O O O O Si Si Si O Si O O Si O O O Hf O O O Hf Hf O Hf O O O O O O O O O O Hf O O O Hf O O O Hf O O O O O Hf O O O Hf O Hf O Hf Hf O Hf O O O O O Hf Hf O Hf Hf O O O Hf O Hf Hf O O Hf O O O Hf O Hf Hf Ho Al O Ho Al O O O Ho O Al Ho O O Al O O O O Al O O O O O Ho O Ho O Al", "tags": "000011000110111111111010000111101010110101001101010011001110000000001100122111212212122122211111112122112221221221221211122211112212211221222111111111111111111111111111111111", "positions_angstrom": [[4.75, 7.036, 8.779], [2.42, 5.132, 6.033], [0.911, 1.338, 6.298], [9.968, 1.146, 5.529], [9.62, 6.692, 12.414], [7.285, 5.628, 9.408], [4.015, 5.354, 6.41], [6.361, 6.863, 8.989], [9.177, 10.267, 5.962], [10.349, 7.684, 10.078], [4.384, 0.89, 11.849], [8.077, 5.046, 8.131], [3.19, 4.841, 15.522], [2.892, 10.442, 9.654], [6.546, 4.498, 10.312], [9.875, 6.323, 10.885], [2.735, 4.446, 10.532], [10.123, 4.07, 13.557], [4.206, 0.544, 9.033], [2.117, 9.074, 9.337], [1.648, 4.901, 9.453], [4.184, 5.686, 8.019], [4.702, 7.132, 11.883], [8.884, 2.545, 8.243], [4.571, 6.675, 5.622], [6.017, 2.934, 6.385], [1.333, 4.062, 6.626], [5.977, 1.176, 11.797], [4.391, 5.518, 12.366], [7.317, 5.008, 12.986], [6.28, 7.329, 12.023], [9.097, 10.41, 7.602], [9.619, 2.814, 12.676], [2.568, 8.235, 5.641], [1.944, 0.883, 10.494], [8.727, 3.839, 7.27], [0.445, 9.674, 11.931], [6.512, 1.167, 10.191], [7.56, 3.459, 6.181], [1.245, 0.675, 15.096], [10.188, 4.301, 6.633], [6.906, 0.212, 12.626], [1.618, 2.688, 5.792], [0.97, 7.788, 8.994], [1.835, 6.431, 8.93], [0.455, 0.553, 11.186], [4.386, 8.223, 7.718], [0.278, 1.87, 12.108], [6.209, 0.022, 7.637], [9.831, 0.679, 10.0], [0.701, 8.116, 7.459], [10.209, 9.089, 5.441], [0.2, 5.048, 10.242], [2.916, 4.769, 12.122], [6.171, 10.5, 6.007], [0.667, 1.459, 7.897], [8.337, 6.234, 10.434], [6.136, 2.789, 12.24], [4.217, 7.221, 10.277], [5.818, 1.536, 5.546], [7.659, 10.104, 5.431], [1.819, 3.884, 8.148], [4.148, 8.184, 6.096], [5.887, 1.155, 8.747], [1.2, 8.951, 6.155], [4.926, 4.071, 5.993], [9.696, 1.158, 8.488], [5.078, 9.391, 5.506], [8.652, 3.338, 11.439], [7.16, 3.933, 11.717], [1.77, 10.483, 6.167], [5.759, 2.565, 7.956], [6.98, 7.818, 20.661], [4.523, 2.57, 23.88], [0.523, 9.573, 22.292], [9.727, 7.995, 20.422], [1.797, 6.435, 18.746], [5.592, 9.549, 20.131], [7.189, 7.819, 22.777], [4.273, 9.324, 18.57], [4.526, 6.068, 23.879], [3.38, 0.82, 24.302], [1.783, 9.224, 18.584], [5.822, 7.818, 24.25], [4.352, 1.432, 17.198], [0.525, 6.072, 22.292], [5.774, 9.572, 22.293], [8.803, 8.068, 16.872], [0.57, 4.319, 24.246], [8.299, 2.569, 22.488], [8.302, 6.07, 22.486], [5.392, 7.954, 16.979], [9.341, 6.017, 18.978], [1.771, 7.908, 20.698], [4.626, 4.345, 19.334], [5.715, 2.712, 20.05], [9.677, 9.802, 18.525], [1.824, 0.752, 20.513], [8.63, 4.32, 24.3], [0.412, 6.204, 20.149], [5.771, 2.571, 22.293], [3.382, 7.82, 24.301], [9.702, 2.352, 18.735], [4.388, 7.54, 20.229], [0.52, 2.568, 22.289], [9.775, 2.568, 23.876], [3.379, 4.32, 24.304], [8.846, 2.963, 16.361], [5.821, 4.319, 24.249], [9.778, 9.569, 23.88], [6.952, 0.834, 20.663], [9.774, 6.068, 23.877], [0.573, 0.821, 24.249], [0.295, 2.854, 17.058], [1.938, 4.32, 22.776], [3.052, 9.571, 22.49], [8.342, 4.086, 14.758], [5.774, 6.069, 22.292], [7.033, 9.607, 18.72], [6.849, 4.321, 20.676], [1.822, 2.376, 18.402], [8.632, 0.822, 24.304], [4.525, 9.57, 23.878], [7.188, 0.82, 22.778], [1.878, 0.119, 16.487], [0.466, 9.557, 20.204], [8.35, 7.77, 18.919], [2.22, 0.378, 13.792], [3.049, 2.571, 22.491], [3.052, 6.069, 22.49], [3.107, 0.584, 18.416], [5.822, 0.821, 24.251], [1.938, 0.819, 22.774], [5.738, 6.056, 20.116], [1.206, 4.286, 20.535], [8.3, 9.57, 22.496], [1.94, 7.82, 22.775], [4.501, 1.01, 19.923], [8.631, 7.817, 24.303], [0.572, 7.821, 24.248], [7.188, 4.32, 22.775], [6.548, 6.818, 18.421], [8.366, 0.759, 19.206], [0.615, 2.362, 20.188], [0.446, 8.858, 16.765], [2.97, 7.84, 19.091], [3.694, 8.125, 12.613], [1.727, 8.511, 13.253], [7.155, 2.475, 16.744], [6.907, 0.952, 15.894], [3.106, 3.332, 12.889], [6.515, 3.723, 15.653], [4.764, 4.08, 14.414], [0.868, 4.638, 16.877], [8.084, 7.196, 15.557], [8.112, 10.435, 14.332], [1.166, 7.592, 15.102], [6.961, 2.266, 18.467], [5.103, 0.696, 15.801], [8.097, 8.145, 14.05], [0.96, 2.245, 15.269], [1.839, 5.794, 12.724], [3.808, 6.971, 17.521], [3.439, 1.555, 13.185], [5.035, 9.47, 15.77], [10.366, 10.272, 14.986], [4.544, 1.82, 14.512], [6.383, 6.827, 15.705], [9.73, 0.764, 20.656], [1.033, 5.457, 14.799], [9.101, 5.783, 15.265], [2.975, 4.928, 17.718], [8.616, 2.117, 13.741], [7.826, 6.952, 12.754]]}, "notes_on_the_results": {"known_limit": "Where our DFT code holds a lanthanide's 4f shell in the core, it uses pslibrary's PAW files with an added f projector. That projector was set by agreement with VASP, so a repeat in VASP isn't wholly independent. "}, "run_times": ["melt and quench of 2 cells with the learned potential PET-MAD, 64 runs (174 atoms): 2,247 to 5,195 s each on 4 vCPUs (AMD EPYC, Intel Xeon).", "r²SCAN relaxation in our DFT code, 128 runs (174 atoms): 154 to 872 s each on 16 vCPUs (AMD EPYC, Intel Xeon).", "HSE06 single point in our DFT code, 4 runs (174 atoms): 819 to 1,365 s each on 16 vCPUs (AMD EPYC, Intel Xeon)."]}